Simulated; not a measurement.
{"formula": "Rh6SnSb", "space_group": "Fm-3m", "property": "relaxed structure and formation energy", "method": {"name": "r²SCAN", "program": "dft", "known_error": "On alloys and other crystals with few anions or none in our tests, it missed measured formation enthalpies by 0.05 eV per atom and volumes by 1.5% on average. Its competing phases and elements may have used any of our builds. Put on one zero, their energies agreed within 0.13 meV per atom in nine of ten, but about one magnetic run in fifty ended in another state."}, "notes": ["A learned potential took the relaxation's first steps, and DFT finished it. No distortion of lower symmetry was looked for, except any that an order of spins or orbitals brings, so the crystal may be unstable against one.", "The values with spin–orbit coupling rest on a further run, with no atom moved. All the others leave it out.", "The hull is built from a list of measured and predicted phases of these elements, in the same method. Most of those were relaxed by a learned potential and then loosely by DFT, which in a few left the potential's cell as it was.", "In our tests the cohesive energies of 22 transition metals missed by 0.4 eV per atom on average, and a compound carries its elements' errors in proportion.", "The states at the Fermi level are averaged over about 0.1 eV.", "The formation energy is relative to fcc Rh, grey Sn and rhombohedral Sb.", "Our list of phases has no other structure of this formula, so none was compared.", "r²SCAN puts grey tin, the reference for Sn, about 0.1 eV per atom too far below white tin, the metal (against the real difference in Mehl et al., arXiv:2010.07168). So a metal's formation energy can be about 0.1 eV too high for each Sn atom, as our fit to measured intermetallics also finds, with a wide scatter. That changes its energy above the hull only where elemental Sn is a competing phase."], "values": {"formation_energy_eV_per_atom": -0.252, "energy_above_hull_meV_per_atom": 33, "cohesive_energy_eV_per_atom": 5.06, "band_gap_eV": 0.0, "states_at_fermi_level_per_eV_per_atom": 0.81, "unenhanced_sommerfeld_coefficient_mJ_per_K2_per_mol_of_atoms": 1.9, "density_g_per_cm3": 11.78, "volume_Å3_per_atom": 15.12, "magnetic_order": "none", "formation_energy_with_spin_orbit_eV_per_atom": -0.246, "band_gap_with_spin_orbit_eV": 0.0, "states_at_fermi_level_with_spin_orbit_per_eV_per_atom": 0.83, "dimensions_of_bonding": 3, "is_polar": false, "nearest_neighbours_Å": {"Rh–Rh": 2.78, "Rh–Sb": 2.78, "Rh–Sn": 2.78}, "neighbours": {"Rh": "8 Rh at 2.78 Å, 2 Sn at 2.78 Å and 2 Sb at 2.78 Å [cuboctahedron]", "Sn": "12 Rh at 2.78 Å [cuboctahedron]", "Sb": "12 Rh at 2.78 Å [cuboctahedron]"}, "shortest_distances_of_other_pairs_Å": {"Sn–Sb": 3.92}, "lowest_mixture_of_other_formulas": [{"formula": "Rh3Sn", "space_group": "I4/mmm", "share_of_atoms": 0.5, "formation_energy_eV_per_atom": -0.289, "structure_is_from": "our own calculations"}, {"formula": "Rh3Sb2", "space_group": "Cmcm", "share_of_atoms": 0.312, "formation_energy_eV_per_atom": -0.449, "structure_is_from": "our own calculations"}, {"formula": "Rh", "share_of_atoms": 0.188}], "energy_above_that_mixture_meV_per_atom": 33}, "structure": {"cell": {"a": 7.85}, "sites": [["Rh", "24d", 0, 0.25, 0.25], ["Sn", "4a", 0, 0, 0], ["Sb", "4b", 0.5, 0.5, 0.5]], "relaxed_in": "r²SCAN", "before_relaxation": {"source": "a calculated one, made by putting other elements into a structure from the Materials Project or the Crystallography Open Database and relaxing it with the learned potential PET-OMat", "space_group": "Fm-3m", "cell": {"a": 7.916}, "sites": [["Rh", "24d", 0, 0.25, 0.25], ["Sn", "4a", 0, 0, 0], ["Sb", "4b", 0.5, 0.5, 0.5]]}}, "notes_on_the_results": {"notes": ["No lower state came from starting with parallel or opposed spins."]}, "run_times": {"relaxation_and_ground_state": ["The learned potential PET-MAD, first guess at the structure, which DFT may not use (8 atoms): 11 s on 4 vCPUs (Intel Xeon).", "r²SCAN single point, 8 runs (8 atoms): from 5 s (7×7×7 k-mesh, light settings) to 10 s (7×7×7 k-mesh, spin-polarised, light settings) on 4 vCPUs (AMD EPYC), summing to 59 s.", "r²SCAN single point, 3 runs (16 atoms, 216 k-points, spin-polarised, light settings): 11 to 17 s each on 16 vCPUs (AMD EPYC), summing to 41 s.", "r²SCAN relaxation (8 atoms, 7×7×7 k-mesh, 5 steps): 8 s on 4 vCPUs (AMD EPYC).", "r²SCAN single point with band energies (8 atoms, 7×7×7 k-mesh, bands at 72 k-points): 10 s on 4 vCPUs (AMD EPYC).", "r²SCAN single point with density of states (8 atoms, 6×6×6 k-mesh, 12×12×12 k-mesh for the density of states): 10 s on 4 vCPUs (AMD EPYC).", "r²SCAN+SOC single point with density of states (8 atoms, 6×6×6 k-mesh, 12×12×12 k-mesh for the density of states): 16 s on 16 vCPUs (AMD EPYC).", "Together these used 22 vCPU-minutes."]}}